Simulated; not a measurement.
{"material": "amorphous SiO₂/largely crystalline HfO₂ with an oxide layer of Y, at 10.9×10¹⁴ cations/cm²", "family": "thinner and thicker dipole layers between amorphous silica and largely crystalline hafnia", "design": {"dopant": "Y", "codopant": null, "share": 50, "cations": 12}, "added_cations_1e14_per_cm2": {"Y": 10.88}, "method": "Learned potentials made this structure. NEP89 quenched the two films, and PET-MAD relaxed them, and then, with every mass set to 25 u, melted the middle of the stack at 5000 K, held it at 3200 K for 4.5 ps, cooled it to 1400 K in 9 ps and then to 100 K, and relaxed it. r²SCAN at 500 eV (PAW, Γ point, dipole correction) then relaxed it for up to 12 steps, towards 0.12 eV/Å. Atoms tagged 0 stayed where the potentials put them, and those tagged 2 moved as one body. The undoped stacks' and crystalline oxides' values were calculated beforehand in the DFT code, with the same PAW files. A threshold shift is the vacuum step of a blank, which is the same stack with a layer of HfO₂, less this stack's. The blank's layer has as many cations as this one. What HSE06 adds to the blank is taken from a blank with eight. No cell was tested for whether bonds still join the silica to the hafnia.", "check_against_measurements": "At this dose the method failed its check. With La, Al and Y, mean shifts from the blank were 0.37 V off, where predicting no shift gives 0.29, though the three came out in the measured order. From the stack with no layer, which wasn't the check's zero, they were 0.20 V off. The measured values were interpolated or scaled from other doses, and the other elements and quantities are unchecked at this one. Measured with Y alone, in other stacks: −0.14 V for 0.1 nm of its oxide, and −0.22 V for 0.7 nm (Zheng et al., IEEE Transactions on Electron Devices, 2022).", "limits": "There is no silicon channel, gate metal or fixed charge, and the layer was put at the interface by hand. The potentials have no explicit long-range electrostatics. PET-MAD's energies favour large dipoles more than r²SCAN's do, so it probably exaggerates differences between layers. The slab's free faces can set its gap. The melt's height is fixed by an assumed volume for each oxide, which the added thickness mostly repeats.", "note": "This is one small glass. Its step scatters from glass to glass by 0.6 to 1.2 V, depending on the layer, so only the mean of many is a prediction. A state's shares are as the DFT code divides it among the atoms, and another division would give other shares.", "zero_of_the_shifts": "The blank only adds HfO₂ to HfO₂, which should shift nothing, yet its vacuum step lies 0.41 ± 0.05 V from that of the stack with no layer, for an unknown cause. So the zero of these shifts is unsure by about that much, and those from the blank were mostly more negative than the measured ones.", "threshold_shift_of_all_cells_V": {"mean": -0.667, "standard_error": 0.079, "cells": 128, "mean_from_the_stack_with_no_layer": -0.257}, "r2SCAN": {"vacuum_step_hafnia_less_silica_eV": -1.424, "slab_gap_eV": 4.471, "highest_filled_state_shares": {"O": 0.95, "Si": 0.0, "Hf": 0.04, "Y": 0.01}, "lowest_empty_state_shares": {"O": 0.51, "Si": 0.03, "Hf": 0.2, "Y": 0.27}, "threshold_shift_V": 0.412, "largest_force_left_eV_per_angstrom": 0.045, "dopants": {"Y": {"effective_coordination_number": 5.41, "oxygen_bond_angstrom": 2.28, "share_of_its_oxygens_on_Si": 0.62, "share_of_its_oxygens_on_Hf": 0.36}}, "Si_O_Si_bridges": 36, "oxygens_on_one_Si": 24, "O_O_bonds": 0}, "structure_from_the_learned_potentials": {"cell_angstrom": [10.5, 10.5, 30.0], "elements": "O O Si O O O O O O Si Si O Si Si Si O O O Si O O O Si O O O Si Si O O Si O O O Si O Si O O Si O O O O O Si O Si O Si Si O O Si Si Si O O O O O Si O O O O Si Si O O O O Hf O O Hf Hf O O Hf O O O Hf O O O O O O O O O Hf O O O Hf Hf O O Hf O Hf O O Hf O Hf O Hf O O O Hf O Hf Hf O O O O O Hf Hf O Hf Hf Hf Hf O O O O O O Hf O O O O Hf O O Y O Y O O O O O O Y O Y Y O Y Y O Y Y O O O Y O O O Y Y O O", "tags": "011110111000001011111011111000010110111000100010011000110110111011010101211221211111222112112222112221111222212121111222221121121111112211222222111111111111111111111111111111", "positions_angstrom": [[4.499, 5.243, 7.889], [2.074, 2.501, 9.401], [6.32, 2.0, 13.621], [6.632, 5.466, 13.436], [2.168, 5.976, 17.09], [5.368, 9.921, 7.719], [8.848, 3.911, 12.452], [2.026, 7.651, 10.382], [1.157, 6.494, 12.582], [0.792, 3.009, 8.54], [7.914, 2.068, 6.266], [8.447, 5.785, 8.399], [2.76, 0.124, 5.525], [0.438, 2.083, 5.755], [8.702, 6.456, 9.832], [2.792, 8.955, 5.112], [3.199, 7.236, 15.038], [10.272, 6.237, 10.248], [2.182, 6.022, 15.461], [7.756, 5.854, 11.01], [1.374, 3.405, 11.787], [0.823, 3.657, 5.37], [3.608, 8.043, 10.567], [5.955, 1.398, 9.71], [9.044, 0.134, 10.837], [7.642, 8.848, 12.216], [2.572, 3.285, 10.716], [3.788, 9.513, 7.913], [1.086, 4.467, 7.821], [6.609, 2.054, 5.26], [2.963, 7.455, 5.943], [4.582, 6.783, 10.064], [4.731, 3.863, 5.635], [7.237, 0.654, 13.498], [4.447, 5.245, 9.512], [4.02, 1.155, 5.107], [5.439, 2.616, 10.703], [5.703, 6.643, 15.945], [3.98, 8.313, 12.13], [8.201, 5.135, 6.942], [9.337, 1.757, 5.512], [6.716, 5.608, 6.373], [8.469, 6.444, 16.241], [8.079, 3.522, 6.97], [2.84, 0.066, 7.144], [6.01, 0.874, 8.135], [5.546, 4.105, 10.015], [5.057, 2.26, 5.793], [9.622, 5.495, 6.172], [8.806, 9.095, 11.054], [0.573, 0.926, 14.57], [3.342, 8.028, 7.42], [1.396, 0.926, 5.065], [5.08, 5.308, 6.36], [5.153, 0.04, 17.425], [8.009, 5.322, 12.54], [7.493, 1.018, 7.456], [3.894, 2.441, 11.208], [1.005, 9.888, 14.135], [1.676, 6.366, 5.959], [3.062, 4.756, 10.211], [7.205, 9.553, 13.626], [10.013, 2.995, 9.492], [4.261, 6.503, 5.562], [3.722, 9.339, 9.557], [0.6, 6.342, 15.186], [0.707, 5.04, 6.309], [0.74, 7.149, 11.176], [0.707, 1.94, 7.337], [6.343, 2.578, 12.073], [5.08, 1.998, 7.406], [10.234, 8.424, 11.684], [9.19, 4.658, 23.396], [3.933, 8.024, 19.507], [7.492, 10.154, 19.386], [3.939, 2.072, 24.502], [7.439, 2.072, 24.504], [3.901, 2.891, 19.523], [5.688, 6.021, 24.877], [2.014, 8.829, 19.649], [2.06, 2.159, 20.905], [5.657, 4.934, 21.21], [7.448, 4.979, 19.249], [9.148, 8.872, 19.532], [0.435, 8.795, 23.12], [9.192, 3.216, 24.926], [3.938, 8.794, 23.117], [5.639, 10.252, 21.302], [0.382, 10.216, 19.297], [3.943, 6.072, 22.918], [5.516, 3.686, 17.156], [0.292, 2.313, 19.062], [7.433, 8.793, 23.119], [9.183, 9.907, 23.403], [7.437, 6.074, 22.918], [9.184, 0.772, 24.876], [2.134, 7.353, 21.102], [0.419, 6.209, 20.824], [5.686, 9.911, 23.406], [7.443, 3.544, 23.11], [2.188, 3.214, 24.919], [0.309, 1.082, 20.818], [2.358, 10.196, 21.13], [5.693, 3.791, 19.272], [2.203, 4.873, 21.073], [0.439, 6.075, 22.917], [5.691, 4.66, 23.395], [5.688, 0.776, 24.882], [0.436, 7.318, 24.506], [9.224, 10.185, 21.279], [3.937, 7.318, 24.506], [4.694, 0.318, 18.995], [9.183, 8.462, 24.931], [7.334, 7.675, 19.168], [9.063, 3.662, 19.349], [9.155, 7.415, 20.982], [7.418, 6.277, 20.805], [0.437, 2.071, 24.5], [2.187, 6.019, 24.873], [3.941, 3.543, 23.108], [2.187, 0.772, 24.873], [0.435, 0.824, 22.917], [2.347, 9.213, 17.718], [7.439, 1.13, 20.769], [7.434, 7.318, 24.507], [0.302, 4.948, 19.129], [1.972, 3.534, 19.387], [2.187, 9.906, 23.401], [5.795, 8.939, 19.76], [3.979, 6.344, 20.825], [4.37, 5.496, 19.008], [9.186, 4.887, 21.205], [3.973, 0.517, 16.425], [2.082, 1.419, 15.056], [3.945, 0.824, 22.919], [2.187, 8.461, 24.929], [4.025, 1.277, 20.81], [7.468, 2.358, 18.963], [7.434, 0.824, 22.92], [0.439, 3.544, 23.106], [5.684, 8.465, 24.935], [2.191, 4.658, 23.395], [9.187, 6.021, 24.875], [5.69, 3.218, 24.921], [5.014, 7.028, 13.728], [4.777, 1.663, 14.066], [1.402, 0.726, 17.411], [10.416, 1.922, 13.514], [8.889, 3.821, 17.213], [5.736, 7.472, 21.163], [9.34, 8.568, 17.542], [10.188, 0.938, 15.985], [5.403, 8.907, 17.564], [10.292, 6.415, 17.363], [7.064, 2.854, 14.8], [3.542, 10.338, 14.333], [0.401, 4.565, 13.369], [9.137, 6.184, 13.325], [8.175, 1.867, 16.607], [3.727, 2.906, 15.937], [9.13, 2.252, 20.948], [4.042, 7.117, 17.403], [10.197, 7.978, 13.957], [5.726, 9.085, 14.179], [2.315, 2.757, 17.513], [8.33, 9.048, 14.684], [9.654, 2.139, 11.374], [8.456, 8.086, 9.822], [6.578, 0.46, 16.809], [2.547, 4.595, 14.774], [7.412, 8.271, 16.603], [7.06, 4.896, 15.885], [0.436, 7.565, 19.252], [5.801, 2.295, 20.926]]}, "structure_after_r2SCAN": {"cell_angstrom": [10.5, 10.5, 30.0], "elements": "O O Si O O O O O O Si Si O Si Si Si O O O Si O O O Si O O O Si Si O O Si O O O Si O Si O O Si O O O O O Si O Si O Si Si O O Si Si Si O O O O O Si O O O O Si Si O O O O Hf O O Hf Hf O O Hf O O O Hf O O O O O O O O O Hf O O O Hf Hf O O Hf O Hf O O Hf O Hf O Hf O O O Hf O Hf Hf O O O O O Hf Hf O Hf Hf Hf Hf O O O O O O Hf O O O O Hf O O Y O Y O O O O O O Y O Y Y O Y Y O Y Y O O O Y O O O Y Y O O", "tags": "011110111000001011111011111000010110111000100010011000110110111011010101211221211111222112112222112221111222212121111222221121121111112211222222111111111111111111111111111111", "positions_angstrom": [[4.499, 5.243, 7.889], [2.136, 2.517, 9.324], [6.599, 1.876, 13.41], [6.825, 5.292, 13.315], [2.554, 5.603, 16.848], [5.368, 9.921, 7.719], [9.028, 3.827, 12.397], [2.135, 7.622, 10.288], [1.334, 6.397, 12.457], [0.792, 3.009, 8.54], [7.914, 2.068, 6.266], [8.447, 5.785, 8.399], [2.76, 0.124, 5.525], [0.438, 2.083, 5.755], [8.845, 6.414, 9.786], [2.792, 8.955, 5.112], [3.496, 6.935, 14.794], [10.414, 6.148, 10.158], [2.51, 5.711, 15.23], [7.902, 5.813, 10.957], [1.485, 3.295, 11.718], [0.823, 3.657, 5.37], [3.678, 8.073, 10.547], [6.005, 1.382, 9.688], [9.217, 0.03, 10.661], [7.76, 8.729, 12.001], [2.672, 3.251, 10.65], [3.788, 9.513, 7.913], [1.086, 4.467, 7.821], [6.609, 2.054, 5.26], [2.963, 7.455, 5.943], [4.67, 6.792, 10.116], [4.731, 3.863, 5.635], [7.517, 0.547, 13.196], [4.511, 5.264, 9.508], [4.02, 1.155, 5.107], [5.55, 2.64, 10.637], [6.031, 6.519, 15.657], [4.025, 8.443, 12.099], [8.201, 5.135, 6.942], [9.337, 1.757, 5.512], [6.716, 5.608, 6.373], [8.789, 6.241, 15.95], [8.079, 3.522, 6.97], [2.84, 0.066, 7.144], [6.01, 0.874, 8.135], [5.635, 4.138, 9.975], [5.057, 2.26, 5.793], [9.622, 5.495, 6.172], [8.982, 9.006, 10.924], [0.872, 0.711, 14.311], [3.342, 8.028, 7.42], [1.396, 0.926, 5.065], [5.08, 5.308, 6.36], [5.438, -0.178, 17.051], [8.209, 5.236, 12.446], [7.493, 1.018, 7.456], [4.012, 2.44, 11.143], [1.333, 9.668, 13.907], [1.676, 6.366, 5.959], [3.143, 4.752, 10.216], [7.439, 9.452, 13.418], [10.029, 2.998, 9.492], [4.261, 6.503, 5.562], [3.76, 9.373, 9.553], [0.923, 6.068, 14.993], [0.707, 5.04, 6.309], [0.87, 7.069, 11.081], [0.707, 1.94, 7.337], [6.559, 2.576, 11.922], [5.08, 1.998, 7.406], [10.371, 8.326, 11.612], [9.627, 4.384, 23.011], [4.35, 7.802, 19.214], [7.92, 9.907, 18.97], [4.375, 1.797, 24.116], [7.875, 1.798, 24.118], [4.311, 2.716, 19.23], [6.124, 5.746, 24.491], [2.419, 8.546, 19.331], [2.462, 1.896, 20.518], [6.094, 4.685, 20.839], [7.875, 4.735, 18.864], [9.579, 8.609, 19.16], [0.871, 8.52, 22.735], [9.628, 2.942, 24.54], [4.375, 8.52, 22.732], [6.083, 10.012, 20.914], [0.84, 9.945, 18.916], [4.379, 5.798, 22.533], [5.839, 3.471, 16.838], [0.67, 2.052, 18.708], [7.87, 8.518, 22.733], [9.62, 9.632, 23.018], [7.873, 5.8, 22.533], [9.621, 0.498, 24.49], [2.544, 7.091, 20.765], [0.847, 5.931, 20.46], [6.123, 9.636, 23.021], [7.88, 3.27, 22.724], [2.624, 2.939, 24.534], [0.729, 0.816, 20.435], [2.763, 9.941, 20.781], [6.096, 3.56, 18.908], [2.63, 4.615, 20.692], [0.876, 5.8, 22.531], [6.128, 4.386, 23.009], [6.124, 0.501, 24.497], [0.872, 7.043, 24.121], [9.654, 9.906, 20.882], [4.374, 7.044, 24.121], [5.003, 0.107, 18.632], [9.619, 8.188, 24.545], [7.756, 7.434, 18.785], [9.484, 3.385, 19.017], [9.57, 7.148, 20.608], [7.837, 6.023, 20.427], [0.874, 1.796, 24.115], [2.623, 5.744, 24.487], [4.378, 3.268, 22.723], [2.624, 0.497, 24.488], [0.871, 0.549, 22.532], [2.772, 8.788, 17.373], [7.852, 0.862, 20.384], [7.87, 7.044, 24.122], [0.705, 4.665, 18.794], [2.363, 3.264, 19.001], [2.623, 9.631, 23.016], [6.209, 8.695, 19.397], [4.414, 6.1, 20.463], [4.84, 5.315, 18.651], [9.601, 4.617, 20.835], [4.202, 0.189, 16.067], [2.39, 1.261, 14.655], [4.381, 0.549, 22.534], [2.623, 8.187, 24.544], [4.436, 1.059, 20.443], [7.899, 2.102, 18.582], [7.871, 0.55, 22.534], [0.876, 3.269, 22.721], [6.12, 8.191, 24.55], [2.627, 4.383, 23.009], [9.624, 5.746, 24.489], [6.126, 2.944, 24.536], [5.312, 6.905, 13.546], [5.073, 1.489, 13.809], [1.892, 0.372, 17.034], [10.554, 1.631, 13.311], [9.317, 3.613, 16.864], [6.185, 7.231, 20.8], [9.787, 8.316, 17.166], [10.578, 0.681, 15.771], [5.779, 8.713, 17.248], [10.592, 6.08, 17.081], [7.372, 2.693, 14.576], [3.796, 10.128, 13.844], [0.57, 4.458, 13.246], [9.324, 6.117, 13.209], [8.542, 1.648, 16.306], [4.051, 2.668, 15.558], [9.536, 1.978, 20.608], [4.34, 6.951, 17.08], [10.483, 7.82, 13.903], [5.97, 8.985, 13.964], [2.75, 2.402, 17.204], [8.592, 8.958, 14.445], [9.676, 2.011, 11.308], [8.653, 8.029, 9.679], [6.827, 0.342, 16.442], [2.827, 4.318, 14.479], [7.777, 8.071, 16.355], [7.342, 4.717, 15.644], [0.841, 7.287, 18.908], [6.235, 2.041, 20.539]]}, "run_times": ["melt and quench of 2 cells with the learned potential PET-MAD, 64 runs (174 atoms): 2,222 to 5,512 s each on 4 vCPUs (AMD EPYC, Intel Xeon).", "r²SCAN relaxation, 128 runs (174 atoms): 111 to 937 s each on 16 vCPUs (AMD EPYC, Intel Xeon).", "HSE06 single point, 4 runs (174 atoms): 446 to 554 s each on 16 vCPUs (AMD EPYC)."]}